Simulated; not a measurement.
{"formula": "CdZn4Se5", "space_group": "I-4m2", "property": "infrared spectrum", "method": {"name": "r²SCAN, from the harmonic vibrations at Γ and the Born charges", "program": "dft", "known_error": "In our tests of r²SCAN on 200 measured infrared and Raman lines of 41 crystals, half of the frequencies were within 1.6% and nine in ten within 7%, soft ones worst, but no intensity was compared with a measurement."}, "notes": ["By symmetry, the optical modes are 4A1, seen in Raman spectra alone; and 5B2 + 9E, seen in both Raman and infrared spectra.", "The lines are at their harmonic, transverse frequencies. Stability away from Γ wasn't calculated. Intensities are areas, averaged over directions and for a mole of the formula as it's written. A relative one has the largest as 100, and is null where symmetry forbids the line. Brackets give the direction of the field that is absorbed. Only the main shares of the kinetic energy are given. A line with no motion named may still stretch bonds.", "The remaining notes are on the crystal's structure and ground state.", "The gap in r²SCAN is typically 20 to 30% too narrow, by our tests."], "caution": "Some of these results are doubtful; see the notes after them.", "values": {"infrared_active_lines": 14, "strongest_line_cm-1": 201, "its_intensity_km_per_mol": 525, "total_intensity_km_per_mol": 1717, "highest_polar_longitudinal_frequency_cm-1": 241, "lines": [{"frequency_cm-1": 42, "symmetry": "E (⊥ c)", "relative_intensity": 0, "raman_active": true, "kinetic_energy": "Cd 42%, Se 38%, Zn 21%"}, {"frequency_cm-1": 51, "symmetry": "E (⊥ c)", "relative_intensity": 0, "raman_active": true, "kinetic_energy": "Se 45%, Zn 45%"}, {"frequency_cm-1": 63, "symmetry": "E (⊥ c)", "relative_intensity": 0, "raman_active": true, "kinetic_energy": "Zn 56%, Se 41%"}, {"frequency_cm-1": 71, "symmetry": "E (⊥ c)", "relative_intensity": 0, "raman_active": true, "kinetic_energy": "Zn 62%, Se 38%"}, {"frequency_cm-1": 87, "symmetry": "B2 (∥ c)", "relative_intensity": 0, "raman_active": true, "kinetic_energy": "Se 46%, Cd 29%, Zn 25%"}, {"frequency_cm-1": 91, "symmetry": "A1", "relative_intensity": null, "raman_active": true, "kinetic_energy": "Se 54%, Zn 46%"}, {"frequency_cm-1": 158, "symmetry": "B2 (∥ c)", "relative_intensity": 2, "raman_active": true, "kinetic_energy": "Se 41%, Zn 32%, Cd 27%"}, {"frequency_cm-1": 166, "symmetry": "A1", "relative_intensity": null, "raman_active": true, "kinetic_energy": "Se 55%, Zn 45%"}, {"frequency_cm-1": 175, "symmetry": "E (⊥ c)", "relative_intensity": 46, "raman_active": true, "kinetic_energy": "Se 68%, Cd 30%"}, {"frequency_cm-1": 196, "symmetry": "B2 (∥ c)", "relative_intensity": 88, "raman_active": true, "kinetic_energy": "Se 58%, Zn 27%", "motion": "stretches Zn–Se"}, {"frequency_cm-1": 200, "symmetry": "E (⊥ c)", "relative_intensity": 72, "raman_active": true, "kinetic_energy": "Zn 51%, Se 49%", "motion": "stretches Zn–Se"}, {"frequency_cm-1": 201, "symmetry": "E (⊥ c)", "relative_intensity": 100, "raman_active": true, "kinetic_energy": "Se 50%, Zn 50%", "motion": "stretches Zn–Se"}, {"frequency_cm-1": 204, "symmetry": "E (⊥ c)", "relative_intensity": 1, "raman_active": true, "kinetic_energy": "Se 58%, Zn 41%", "motion": "stretches Zn–Se"}, {"frequency_cm-1": 206, "symmetry": "E (⊥ c)", "relative_intensity": 0, "raman_active": true, "kinetic_energy": "Se 62%, Zn 38%", "motion": "stretches Zn–Se"}, {"frequency_cm-1": 208, "symmetry": "B2 (∥ c)", "relative_intensity": 18, "raman_active": true, "kinetic_energy": "Se 55%, Zn 37%", "motion": "stretches Zn–Se"}, {"frequency_cm-1": 213, "symmetry": "A1", "relative_intensity": null, "raman_active": true, "kinetic_energy": "Zn 55%, Se 45%", "motion": "stretches Zn–Se"}, {"frequency_cm-1": 233, "symmetry": "B2 (∥ c)", "relative_intensity": 0, "raman_active": true, "kinetic_energy": "Se 48%, Zn 44%", "motion": "stretches Zn–Se"}, {"frequency_cm-1": 236, "symmetry": "A1", "relative_intensity": null, "raman_active": true, "kinetic_energy": "Zn 54%, Se 46%", "motion": "stretches Zn–Se"}]}, "structure": {"cell": {"a": 4.058, "c": 28.981}, "sites": [["Cd", "2a", 0, 0, 0], ["Zn", "4e", 0, 0, 0.2019], ["Zn", "4e", 0, 0, 0.3944], ["Se", "2c", 0, 0.5, 0.25], ["Se", "4f", 0, 0.5, 0.0578], ["Se", "4f", 0, 0.5, 0.6538]], "relaxed_in": "r²SCAN", "starting_structure": "a calculated one from the Materials Project"}, "ground_state": {"method": "r²SCAN", "program": "dft", "energy_above_hull_meV_per_atom": 9, "magnetic_order": "none"}, "notes_on_the_results": {"notes": ["The second strongest line, at 196 cm⁻¹, is 88% as strong as the strongest, so a small error could make them change places.", "The Born charges, as means over directions and each element's atoms, are 2.19 for Cd, 2.08 for Zn and −2.10 for Se.", "The remaining notes are on the crystal's structure and ground state.", "Learned potentials relaxed some other structures of this formula and put them higher, and DFT didn't calculate them, so one may still be lower."]}, "run_times": {"this_property": ["r²SCAN DFPT Γ-point phonons, permittivity and Born charges with their ground state (10 atoms, 81 k-points, 400-point k-mesh for the field's response in a reduced basis): 9.5 min on 16 vCPUs (AMD EPYC)."]}}